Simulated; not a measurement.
{"formula": "Ba2La(CO3)3F", "space_group": "P2_1/m", "property": "dielectric response", "method": {"name": "r²SCAN perturbation theory, at 0 K", "program": "dft", "known_error": "In our tests against measurements, in r²SCAN, electronic permittivities of main-group and closed-shell compounds were typically 4% too high (65 crystals), and static ones under 20 were 4% off (85, mostly measured at room temperature)."}, "notes": ["The indices and the reflectance, at normal incidence, hold well below the gap and above the vibrations, and the polarisability is by Clausius and Mossotti's relation. A single permittivity is a mean over directions, and the single index and the reflectance follow from the mean electronic permittivity. The principal indices are listed lowest first, and the birefringence is their spread.", "Tensors have x along a and y in the plane of a and b, and a Born tensor is that of the atom at its site's listed position, with a row for each direction of the field. An element's sites are numbered in the structure's order.", "The listed frequencies are harmonic, at Γ and transverse, with each degenerate set given once. Stability away from Γ wasn't calculated.", "The remaining notes are on the crystal's structure and ground state.", "The gap in r²SCAN is typically 20 to 30% too narrow, by our tests."], "structure": {"cell": {"a": 6.656, "b": 5.118, "c": 13.144, "beta": 102.64}, "sites": [["Ba", "2e", 0.2152, 0.25, 0.4251], ["Ba", "2e", 0.2742, 0.25, 0.0835], ["La", "2e", 0.2262, 0.25, 0.7384], ["C", "2e", 0.6681, 0.25, 0.372], ["C", "2e", 0.7459, 0.25, 0.0718], ["C", "2e", 0.7856, 0.25, 0.7734], ["O", "2e", 0.611, 0.25, 0.799], ["O", "2e", 0.8083, 0.25, 0.3171], ["O", "2e", 0.8664, 0.25, 0.0086], ["O", "4f", 0.1221, 0.5338, 0.2375], ["O", "4f", 0.3215, 0.5322, 0.8989], ["O", "4f", 0.4016, 0.5309, 0.6039], ["F", "2e", 0.9814, 0.25, 0.5711]], "relaxed_in": "r²SCAN", "starting_structure": "a calculated one from the Materials Project"}, "values": {"static_permittivity": 9.54, "electronic_permittivity": 2.93, "ionic_permittivity": 6.61, "refractive_index": 1.71, "principal_refractive_indices": [1.61, 1.757, 1.765], "birefringence": 0.155, "reflectance_below_the_gap": 0.069, "electronic_polarisability_Å3_per_formula_unit": 20.4, "static_permittivity_tensor": [[9.14, 0, -0.85], [0, 10.9, 0], [-0.85, 0, 8.6]], "electronic_permittivity_tensor": [[3.01, 0, -0.21], [0, 3.09, 0], [-0.21, 0, 2.69]], "born_charges_e": [{"site": "Ba1", "mean": 2.73, "tensor": [[2.75, 0, -0.11], [0, 2.54, 0], [-0.02, 0, 2.91]]}, {"site": "Ba2", "mean": 2.68, "tensor": [[2.75, 0, -0.03], [0, 2.78, 0], [-0.11, 0, 2.52]]}, {"site": "La", "mean": 4.19, "tensor": [[4.29, 0, 0.08], [0, 4.25, 0], [0.1, 0, 4.04]]}, {"site": "C1", "mean": 2.12, "tensor": [[2.15, 0, -1.18], [0, 3.24, 0], [-1.17, 0, 0.97]]}, {"site": "C2", "mean": 2.31, "tensor": [[2.15, 0, -1.46], [0, 3.42, 0], [-1.55, 0, 1.35]]}, {"site": "C3", "mean": 2.26, "tensor": [[3.4, 0, -0.84], [0, 2.93, 0], [-0.8, 0, 0.45]]}, {"site": "O1", "mean": -1.78, "tensor": [[-3.2, 0, 0.23], [0, -1.22, 0], [0.29, 0, -0.93]]}, {"site": "O2", "mean": -1.63, "tensor": [[-1.89, 0, 0.57], [0, -1.82, 0], [0.56, 0, -1.18]]}, {"site": "O3", "mean": -1.61, "tensor": [[-2.04, 0, 0.65], [0, -1.37, 0], [0.77, 0, -1.41]]}, {"site": "O4", "mean": -1.62, "tensor": [[-1.83, -0.36, 0.34], [-0.3, -2.07, 0.14], [0.33, 0.15, -0.97]]}, {"site": "O5", "mean": -1.74, "tensor": [[-1.34, 0.38, 0.35], [0.35, -2.44, -0.63], [0.33, -0.56, -1.45]]}, {"site": "O6", "mean": -1.6, "tensor": [[-1.41, 0.26, 0.38], [0.23, -2.26, -0.27], [0.38, -0.26, -1.13]]}, {"site": "F", "mean": -1.33, "tensor": [[-1.21, 0, -0.07], [0, -1.19, 0], [-0.14, 0, -1.61]]}], "infrared_active_frequencies_cm-1": [61, 67, 97, 99, 111, 116, 131, 134, 146, 147, 154, 160, 166, 171, 174, 177, 189, 201, 205, 210, 212, 217, 231, 241, 268, 282, 302, 678, 685, 696, 699, 709, 726, 855, 859, 867, 1080, 1091, 1095, 1376, 1424, 1425, 1474, 1477, 1496], "permittivity_that_each_adds": [0.03, 0.02, 0.22, 0.12, 0.07, 0.4, 0.02, 0.49, 0.31, 0.18, 0.02, 0.9, 0.37, 0.29, 0.07, 1.55, 0.0, 0.41, 0.19, 0.04, 0.05, 0.13, 0.16, 0.11, 0.02, 0.01, 0.04, 0.0, 0.0, 0.0, 0.01, 0.01, 0.0, 0.01, 0.0, 0.01, 0.0, 0.0, 0.0, 0.09, 0.13, 0.03, 0.04, 0.04, 0.01], "other_optical_frequencies_cm-1": [56, 68, 82, 82, 84, 97, 108, 115, 119, 128, 141, 149, 152, 158, 158, 177, 179, 183, 186, 198, 201, 212, 215, 220, 222, 248, 254, 270, 287, 306, 678, 681, 696, 697, 710, 724, 857, 861, 867, 1080, 1090, 1096, 1394, 1426, 1443, 1475, 1490, 1506], "highest_polar_longitudinal_frequency_cm-1": 1552}, "ground_state": {"method": "r²SCAN", "program": "dft", "energy_above_hull_meV_per_atom": 0, "magnetic_order": "none"}, "notes_on_the_results": {"notes": ["Of the 6.61 that the ions add to the mean permittivity, 1.55 comes from the vibration at 177 cm⁻¹ (kinetic energy 46% O, 19% La, 15% F and 12% Ba) and 0.90 from that at 160 cm⁻¹ (68% O, 16% La and 11% C). The lowest vibration that adds 0.1 or more is at 97 cm⁻¹ (43% Ba and 41% La), and adds 0.22. The polar vibrations' mean frequency, weighted by what each adds and taken over inverse squares, is 159 cm⁻¹.", "The lowest optical vibration's kinetic energy is 44% La, 26% Ba and 24% O, and the highest one's 72% C and 28% O.", "The structure's symmetry forbids piezoelectricity."]}, "run_times": {"this_property": ["r²SCAN DFPT Γ-point phonons, permittivity and Born charges with their ground state (32 atoms, 24 k-points, further k-points of its own for the field's response): 1.7 min on 16 vCPUs (AMD EPYC)."]}}